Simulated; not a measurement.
{"formula": "CrPd5Ag2", "space_group": "I4/mmm", "property": "magnetic ground state among collinear orders", "method": {"name": "r²SCAN", "program": "dft", "known_error": "On metals of V to Ni other than oxides and halides in our tests, it told rightly whether a magnet has a net moment or is an antiferromagnet in 82 of 96, made strong magnets' net moments 14% too large on average, and gave moments to 13 of 22 that have no magnetic order. Its competing phases and elements may have used any of our builds. Put on one zero, their energies agreed within 0.13 meV per atom in nine of ten, but about one magnetic run in fifty ended in another state."}, "notes": ["The moments are spins alone, and a site's is that within a sphere whose radius is about 0.4 of its atom's shortest bond.", "r²SCAN puts the magnetic metals Cr, Fe and Co too low in energy beside many of their compounds, so one that has been made can seem unstable, most of all where that element is among its competing phases.", "Plain r²SCAN's moments in the antiferromagnetic metals that we tested were about right where the measured ones are large, but 1 to 2 μB too high where those are about 2 μB or less. Plain r²SCAN also gives moments, small or large, to many metals that have no magnetic order."], "caution": "Some of these results are doubtful; see the notes after them.", "values": {"magnetic_order": "antiferromagnetic", "kind_of_order_is_decided_in_this_method": true, "net_moment_μB_per_formula_unit": 0.0, "site_moments_μB": {"Cr": [3.34, -3.34]}, "list_of_orders": [{"order": "the ground state's order (spins opposed in all of the Cr–Cr pairs at 3.95 Å and half at 8.37 Å)", "energy_meV_per_magnetic_atom": -84}, {"order": "parallel spins", "energy_meV_per_magnetic_atom": 0}, {"order": "spins opposed in half of the Cr–Cr pairs at 3.95 Å and half at 8.37 Å", "energy_meV_per_magnetic_atom": 19.0}, {"order": "spins opposed in none of the Cr–Cr pairs at 3.95 Å and all at 8.37 Å", "energy_meV_per_magnetic_atom": 43}]}, "structure": {"cell": {"a": 3.942, "c": 15.829}, "sites": [["Cr", "2a", 0, 0, 0], ["Pd", "2b", 0, 0, 0.5], ["Pd", "8g", 0, 0.5, 0.1198], ["Ag", "4e", 0, 0, 0.2503]], "relaxed_in": "r²SCAN", "starting_structure": "a calculated one from the Alexandria database"}, "ground_state": {"method": "r²SCAN", "program": "dft", "energy_above_hull_meV_per_atom": 11}, "notes_on_the_results": {"notes": ["By their coarse meshes of k-points, the list's energies can be several meV off.", "Spins are opposed in all of the Cr–Cr pairs at 3.94 Å and in none at 5.57 Å. The spins form alternating (110) layers, 2.8 Å apart.", "This is the lowest state found from four collinear starts. The list's distances and energies, per Cr, are from rougher runs with fewer k-points, on the structure relaxed from parallel spins. With the two compared states relaxed and with the full k-points, this state lies 85 meV per Cr below parallel spins."]}}